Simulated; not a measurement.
{"formula": "La0.5Sr0.5Pd2Ge2", "space_group": "I4/mmm", "property": "random alloy", "of": {"alloy": "La1-xSrxPd2Ge2", "x": 0.5}, "method": {"name": "r²SCAN on a special quasirandom cell of 80 atoms, at 0 K and without the entropy of mixing", "program": "The DFT code, and icet 4.0 for the arrangement", "known_error": "We have no test on such alloys, and in our tests on eight alloys of two metals, the mixing energy missed the measured or fitted one by 17 meV per atom on average, and by 48 in Cu–Au."}, "notes": ["Neither end member was found to have moments, and the cell was calculated without spin.", "The distances are means over each shared site's 18 nearest atoms."], "values": {"mixing_energy_meV_per_atom": 5.9, "interaction_parameter_eV_per_shared_site": 0.117, "formation_energy_eV_per_atom": -0.802, "density_g_per_cm3": 7.96, "volume_Å3_per_atom": 19.66, "volume_above_vegards_law_percent": -0.1, "mean_nearest_neighbour_distances_Å": {"La–Pd": 3.36, "La–Ge": 3.44, "Sr–Pd": 3.36, "Sr–Ge": 3.46}}, "structure": {"cell": {"a": 4.392, "c": 10.192}, "sites": [[{"La": 0.5, "Sr": 0.5}, "2a", 0, 0, 0], ["Pd", "4d", 0, 0.5, 0.25], ["Ge", "4e", 0, 0, 0.3738]], "relaxed_in": "r²SCAN", "starting_structure": "one between the relaxed LaPd2Ge2 and SrPd2Ge2, both begun in the structure of LaPd2Ge2, which is a calculated one from the Materials Project"}, "ground_state": {"method": "r²SCAN", "program": "dft", "energy_above_hull_meV_per_atom": 6}, "notes_on_the_results": {"notes": ["The mixing energy takes the end members on the cell's own k-points, and would be 5.7 meV per atom with them on their usual meshes. In our tests on small cells of metals, the k-points left errors of up to 4 meV per atom in the mixing energy.", "The structure is the supercell's average, in LaPd2Ge2's symmetry, and the atoms lie up to 0.05 Å from its sites. A learned potential took the relaxation's first steps, and DFT finished it.", "The formation energy is relative to double hcp La, fcc Sr (ferromagnetic in r²SCAN, unlike the real metal; the moments lower that metal by about 8 meV per Sr atom), fcc Pd (ferromagnetic in r²SCAN, unlike the real metal; the moments lower that metal by about 10 meV per Pd atom) and diamond Ge."]}, "run_times": {"this_property": ["The learned potential PET-MAD, first guess at the structure, which DFT may not use, 2 runs (5 atoms): 7 to 20 s each on 4 vCPUs (AMD EPYC).", "r²SCAN single point, 5 runs (5 atoms): from 5 s (400 k-points, light settings) to 10 s (864 k-points) on 4 vCPUs (AMD EPYC), summing to 40 s.", "r²SCAN relaxation (5 atoms, 400 k-points, 5 steps): 10 s on 4 vCPUs (AMD EPYC).", "r²SCAN single point with band energies (5 atoms, 512 k-points, bands at 199 k-points): 15 s on 4 vCPUs (AMD EPYC).", "r²SCAN single point, 15 runs: from 6 s (5 atoms, 400 k-points, light settings) to 18 s (10 atoms, 216 k-points, spin-polarised, light settings) on 4 vCPUs (AMD EPYC), summing to 2.6 min.", "r²SCAN single point (80 atoms, 4×4×4 k-mesh): 6.1 min on 16 vCPUs (AMD EPYC).", "r²SCAN relaxation, 2 runs (5 atoms, 5 steps): 11 s (400 k-points) and 16 s (864 k-points) on 4 vCPUs (AMD EPYC).", "r²SCAN relaxation (80 atoms, 3×3×3 k-mesh, 4 steps): 3.9 min on 16 vCPUs (AMD EPYC).", "r²SCAN single point with band energies (5 atoms, 512 k-points, bands at 199 k-points): 14 s on 4 vCPUs (AMD EPYC).", "The learned potential PET-MAD, relaxations of the shaken end members, with the choice of their supercell (80 atoms): 38 s on 4 vCPUs (AMD EPYC).", "icet and the learned potential PET-MAD, search for a special quasirandom structure, and its relaxation to start DFT from (80 atoms): 38 s on 4 vCPUs (AMD EPYC).", "Together these used 3.1 vCPU-hours.", "Its runs, timed or not, include those on its pure end members."]}}